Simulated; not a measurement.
{"step": "Si–H → bare Si + H on a nearby anion", "site": "a dangling bond on Si, backed by three N", "place": "2.0 Å into the amorphous Si₃N₄ from interface 1, Si₃N₄ under SiO₂", "stack": "SiO₂ on Si₃N₄", "series": ["H that leaves one passivated site, to end on a nearby anion (at H95, a dangling bond on Si, backed by three N) in a stack of SiO₂ on Si₃N₄, by the charge", "the step X–H → bare X + H on a nearby anion (X is the site's own atom), at the dangling bonds in a stack of SiO₂ on Si₃N₄"], "model": "The clean cell has 264 atoms and is 11.3 × 11.3 Å in the plane. It repeats 14 Å of amorphous Si₃N₄ and 12 Å of amorphous SiO₂, with no vacuum. The two glasses are one small, fully bonded network, of about 2.8 g/cm³ in the nitride and 2.3 in the oxide. 7% of the nitride's atoms are H, which its band edges and permittivity leave out. The cell is one of 48 networks that were annealed by switching bonds under a model of springs, with 11 H atoms on chosen sorts of site. The learned potential PET-MAD relaxed the lowest, and r²SCAN chose among eight for a low energy, a clean gap and a usual density. The cell was aged until 47 anneals and pushes with PET-MAD proposed nothing that r²SCAN put 0.01 eV lower. r²SCAN then relaxed its atoms and its period. A real interface has many local structures, and this is only one.", "method": "Plane-wave PAW DFT in our DFT code, with waves that fade out about a cutoff of 510 eV and end at 561, the one k-point (¼, ¼, ¼) and 0.01 eV of Gaussian smearing. A model of springs sketched routes for this step, with its possible partners and the sides from which they meet. A learned potential followed those, and proposed 2 routes. The meta-GGA r²SCAN took a single point at each one's top, and relaxed the ends of each, with all atoms free in a fixed lattice. It ran a climbing-image nudged elastic band of five inner images on 1 of them. The screened hybrid HSE06 then relaxed that route's ends and band again. The values in the double range-separated hybrid HISS are single points on HSE06's structures. The values in the GGA RPBE are single points on r²SCAN's structures. The periodic images of each stage's fitted dipole are removed by this study's own model of layered dielectrics. Every functional's start, top and end were solved with a search for lower electronic states. This is one step at one site of one model, and another mechanism can be lower. The energies have no vibrations, tunnelling or temperature.", "known_errors": "Against 10 measured activation energies of H₂'s reaction with dangling bonds and of the H's loss, with zero-point terms, HSE06 was 0.35 eV off on average (16% of their size). That missed our marks, but beat predicting no change between like cases. The others' mean misses were: HISS 0.36 eV (17%), r²SCAN 0.39 eV (18%). At the Si and Ge of a channel, its barriers counted from H₂ in the gas were on average 0.33 eV too low (21%), and its energies to free an H atom 0.48 eV too high (18%). Some of the measured barriers count from H₂ dissolved in the oxide, which could move that first error by 0.1 eV (6%) either way. Those are all in Si, SiGe, SiC or SiO₂, and no other material's, passivant's or step's energy was checked. In 162 cases drawn at random, a wider search from another seed found a top over 0.1 eV lower in r²SCAN for 11, by up to 1.05 eV (65% of its barrier). In 124 cases, VASP's r²SCAN barrier on the same structures differed by 0.01 eV on average (0.9%).", "notes": ["In r²SCAN another route's end, with the products placed otherwise, lies 0.18 eV under this one's, so the barrier from there is that much higher."], "conventions": "The reaction energy is the end's less the start's. Each is this route's own local minimum, with the reactants or the products side by side, and their lowest form can lie well under it. Atoms keep their numbers in the clean stack, but for added ones and the site's own H, which follow those, and z runs across the layers. Each near atom is given in one periodic image, so a bond may cross the cell's edge. An IAO charge is an atom's charge in our DFT code's intrinsic atomic orbitals.", "bonds_in_HSE06": {"broken": ["Si94–H265"], "formed": ["N33–H265"]}, "barrier_eV": {"HSE06": 3.36, "HISS": 3.64, "r²SCAN": 3.31, "RPBE": 3.1}, "reverse_barrier_eV": {"HSE06": 1.48, "HISS": 1.61, "r²SCAN": 1.35, "RPBE": 1.31}, "reaction_energy_eV": {"HSE06": 1.88, "HISS": 2.03, "r²SCAN": 1.97, "RPBE": 1.79}, "agreement_of_the_functionals": {"spread_of_the_barrier": "0.54 eV, or 16% of HSE06's barrier", "all_give_the_reaction_energy_one_sign": true}, "paths": {"HSE06": {"distance_along_it_angstrom": [0.0, 0.53, 1.12, 1.63, 2.15, 2.88, 3.56], "uncorrected_energy_eV": [0.0, 0.08, 0.61, 1.89, 3.36, 2.18, 1.88], "lengths_angstrom": {"N33–H265": [2.62, 2.55, 2.28, 1.86, 1.35, 1.01, 1.02], "Si94–H265": [1.47, 1.47, 1.47, 1.48, 1.6, 2.26, 2.56]}}, "r²SCAN": {"distance_along_it_angstrom": [0.0, 0.67, 1.35, 2.08, 2.6, 3.12, 3.58], "uncorrected_energy_eV": [0.0, 0.18, 1.2, 3.31, 2.51, 2.09, 1.97], "lengths_angstrom": {"N33–H265": [2.63, 2.48, 2.06, 1.35, 1.03, 1.02, 1.02], "Si94–H265": [1.47, 1.47, 1.47, 1.6, 2.05, 2.42, 2.58]}}}, "hydrogen's_vibrations_in_r²SCAN": {"moving_atoms_with_all_others_held": ["H265"], "harmonic_modes_per_cm": {"start": [761, 867, 2256], "top": ["1387i", 1024, 1768], "end": [825, 1100, 3292]}, "zero_point_energy_to_add_eV": {"barrier": {"H": -0.068, "D": -0.048}, "reverse_barrier": {"H": -0.15, "D": -0.106}, "reaction_energy": {"H": 0.083, "D": 0.059}}}, "rates": {"about": "Estimates as (kT/h) exp(−barrier/kT), with any zero-point term above, and with no entropy or tunnelling. They are for atoms that already lie as at that end, so the supply of a reactant isn't in them. A barrier under 0.15 eV has none, nor has a path with no top between its ends, or an end that is held or that lies over a dip. The isotope ratio is from the harmonic partition functions of the modes above. An error of 0.1 eV is a factor of 18 at 125 °C, and of 6 at 400 °C.", "forward at 125 °C": {"log10_per_second": {"HSE06": -28.8, "HISS": -32.3, "r²SCAN": -28.1, "RPBE": -25.5}, "spread_in_decades": 6.8, "rate_over_that_with_D_for_every_moving_H": 2.0}, "forward at 400 °C": {"log10_per_second": {"HSE06": -11.5, "HISS": -13.6, "r²SCAN": -11.1, "RPBE": -9.6}, "spread_in_decades": 4.0, "rate_over_that_with_D_for_every_moving_H": 1.7}, "reverse at 125 °C": {"log10_per_second": {"HSE06": -3.9, "HISS": -5.6, "r²SCAN": -2.3, "RPBE": -1.8}, "spread_in_decades": 3.8, "rate_over_that_with_D_for_every_moving_H": 3.8}, "reverse at 400 °C": {"log10_per_second": {"HSE06": 3.2, "HISS": 2.2, "r²SCAN": 4.2, "RPBE": 4.5}, "spread_in_decades": 2.3, "rate_over_that_with_D_for_every_moving_H": 2.4}}, "electrons_in_HSE06": {"gap of amorphous Si₃N₄, eV": 4.44, "start": {"iao_charges": {"H265": -0.13, "Si94": 1.28, "N33": -1.1}}, "top": {"iao_charges": {"H265": 0.18, "Si94": 0.86, "N33": -1.03}, "localised orbitals over the valence edge of amorphous Si₃N₄": [{"eV": 0.43, "spin": "both", "filling": 1.0, "largest_shares": {"Si94": 0.33, "H265": 0.19, "N33": 0.19}}, {"eV": 4.72, "spin": "both", "filling": 0.0, "largest_shares": {"Si94": 0.22, "H265": 0.19, "N33": 0.08, "N28": 0.06}}]}, "end": {"iao_charges": {"H265": 0.34, "Si94": 0.61, "N33": -0.93}, "localised orbitals over the valence edge of amorphous Si₃N₄": [{"eV": 0.97, "spin": "both", "filling": 1.0, "largest_shares": {"Si94": 0.58}}]}}, "ends_in_HSE06": {"start": [{"atom": "H265", "bonds_angstrom": {"Si94": 1.469}}, {"atom": "Si94", "bonds_angstrom": {"H265": 1.469, "N82": 1.712, "N28": 1.715, "N33": 1.757}, "bond_angles_degrees": [98.0, 108.4, 109.5, 112.1, 113.9, 113.9]}, {"atom": "N33", "bonds_angstrom": {"Si109": 1.726, "Si151": 1.755, "Si94": 1.757}, "bond_angles_degrees": [108.7, 112.3, 119.4]}], "end": [{"atom": "H265", "bonds_angstrom": {"N33": 1.022}}, {"atom": "Si94", "bonds_angstrom": {"N82": 1.78, "N28": 1.789, "N33": 2.074}, "bond_angles_degrees": [84.4, 97.0, 100.5]}, {"atom": "N33", "bonds_angstrom": {"H265": 1.022, "Si109": 1.776, "Si151": 1.825, "Si94": 2.074}, "bond_angles_degrees": [99.9, 102.8, 106.7, 109.0, 117.2, 119.7]}]}, "near_atoms_in_HSE06_angstrom": {"start": {"H265": [-1.07, 1.0, -0.75], "N33": [1.3, 0.22, 0.05], "Si94": [0.11, 1.5, -0.02], "H89": [-0.49, -1.2, -1.64], "Si151": [1.68, -0.29, -1.58], "N88": [0.35, -1.18, -2.19], "N82": [-0.26, 2.13, 1.53], "Si109": [2.59, 0.58, 1.15], "N28": [1.04, 2.65, -0.9], "O209": [-2.41, 0.72, 2.1], "H83": [0.31, 2.95, 1.73], "N27": [2.02, 0.92, -2.84], "O229": [2.27, 0.85, 2.72], "Si110": [-1.46, 1.91, 2.73], "N10": [3.14, -1.2, -1.62], "O264": [3.67, -0.61, 0.99], "O196": [-2.81, 2.71, 0.13], "Si111": [1.67, 2.57, -2.49], "N72": [3.47, 1.98, 0.61], "Si128": [2.61, 3.18, -0.33], "Si161": [4.36, -1.01, -0.44]}, "top, those over 0.1 Å from the start": {"H265": [0.0, 0.0, 0.0], "Si94": [-0.09, 1.6, -0.05], "H89": [-0.54, -0.85, -1.93], "H83": [0.38, 2.95, 1.8]}, "end, those over 0.1 Å from the start": {"H265": [0.88, -0.72, 0.43], "Si94": [-0.22, 1.5, -0.2], "H89": [-0.53, -0.77, -1.95], "N28": [1.07, 2.55, -0.87], "H83": [0.36, 2.85, 1.67]}}, "run_times": ["r²SCAN relaxation in our DFT code (264 atoms): 37 s on 16 vCPUs (AMD EPYC).", "r²SCAN single point with a search for lower states in our DFT code, 4 runs (264 atoms): 89 to 274 s each on 16 vCPUs (AMD EPYC, AMD EPYC 9755, Intel Xeon).", "sketches of the reaction's routes from a model of springs: 3 s on 2 vCPUs (Intel Xeon).", "searches for saddles and their ends with a learned potential, and not DFT (264 atoms): 21 s on one shared H100.", "r²SCAN single point in our DFT code, 2 runs (264 atoms): 29 to 35 s each on 16 vCPUs (AMD EPYC).", "r²SCAN relaxation of a reaction's end in our DFT code, 4 runs (264 atoms): 93 to 145 s each on 16 vCPUs (AMD EPYC 9755, Intel Xeon, Intel Xeon Platinum 8488C).", "r²SCAN elastic band in our DFT code (264 atoms): 522 s on 16 vCPUs (AMD EPYC).", "HSE06 relaxation in our DFT code (264 atoms): 22 s on one H200.", "HSE06 single point with a search for lower states in our DFT code (264 atoms): 29 s on one H200.", "HSE06 relaxation of a reaction's end in our DFT code, 2 runs (264 atoms): 478 to 498 s each on 16 vCPUs (AMD EPYC 9755, Intel Xeon).", "HSE06 elastic band in our DFT code (264 atoms): 2,511 s on 32 vCPUs (AMD EPYC 9755).", "HSE06 single point with a search for lower states in our DFT code, 3 runs (264 atoms): 29 to 33 s each on one H100.", "HISS single point with a search for lower states in our DFT code, 3 runs (264 atoms): 42 to 51 s each on one H100.", "HISS single point with a search for lower states in our DFT code (264 atoms): 62 s on one H200.", "RPBE single point with a search for lower states in our DFT code, 4 runs (264 atoms): 52 to 140 s each on 16 vCPUs (AMD EPYC, Intel Xeon, Intel Xeon 6975P-C).", "r²SCAN displacements of hydrogen in our DFT code, 3 runs (264 atoms): 167 to 296 s each on 16 vCPUs (Intel Xeon)."]}